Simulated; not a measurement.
{"formula": "CaZrO3", "space_group": "Cmcm", "property": "band gap", "method": {"name": "HSE06, without phonons or spin–orbit coupling, but for the values that name the coupling", "program": "dft", "known_error": "In our tests on crystals other than halides to which it gave 4 to 6 eV, HSE06 missed 14 measured band gaps by 0.4 eV on average, nearly always too narrow, and 28 edges of absorption by as much, either way."}, "notes": ["Coordinates of k are in the reciprocal axes of the conventional cell."], "structure": {"cell": {"a": 3.175, "b": 10.395, "c": 7.657}, "sites": [["Ca", "4c", 0, 0.2601, 0.25], ["Zr", "4a", 0, 0, 0], ["O", "4c", 0, 0.9196, 0.25], ["O", "8f", 0, 0.372, 0.5605]], "relaxed_in": "r²SCAN", "starting_structure": "a calculated one from the Open Quantum Materials Database"}, "values": {"band_gap_eV": 4.55, "gap_type": "indirect", "valence_top_at": "Γ", "conduction_bottom_at": "zone-boundary point k = (0, 1, 0)", "least_direct_gap_eV": 4.74, "least_direct_gap_at": "zone-boundary point k = (0, 1, 0)", "band_gap_with_spin_orbit_eV": 4.55}, "ground_state": {"method": "r²SCAN", "program": "dft", "energy_above_hull_meV_per_atom": 57, "band_gap_eV": 3.51, "magnetic_order": "none"}, "notes_on_the_results": {"notes": ["Spin–orbit coupling doesn't change the gap in r²SCAN on this structure, and so is taken not to change HSE06's.", "The remaining notes are on the crystal's structure and ground state.", "The crystal lies 57 meV per atom above another structure of this formula, a measured one (COD 1532747) in space group Pnma."]}, "run_times": {"this_property": ["HSE06 single point with band energies (10 atoms, 48 k-points, bands at 1 k-point): 7 s on 16 vCPUs (Intel Xeon).", "r²SCAN+SOC single point with band energies (10 atoms, 80 k-points, with a search for the band edges over many further k-points): 13 s on 16 vCPUs (Intel Xeon).", "Together these used 5.3 vCPU-minutes.", "Of these, the runs added for a study of the band edges with spin–orbit coupling (methods run: r²SCAN+SOC) used 3.5 vCPU-minutes.", "A calculation may also rest on runs that weren't added for it."]}}